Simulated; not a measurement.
{"formula": "CsLiHfS3", "space_group": "Cmcm", "property": "orbital make-up of the electronic states", "method": {"name": "r²SCAN, with Löwdin's projections of the states", "program": "our DFT code", "known_error": "In our tests on 61 crystals, our DFT code and VASP agreed within 0.05 eV on a centre and 1 point on a share nine times in ten, but another choice of orbitals often changes a share by 10 to 60% of itself, and typically moves a centre by 0.1 eV, or by 0.3 for an early metal's d and 0.7 for a metal's p."}, "notes": ["Our DFT code projects the states on free atoms' orbitals, made orthogonal by Löwdin's method, and our own script averages over energy, so counts and shares are approximate.", "A shell's centre is the mean energy of the middle 80% of its filled states, over all its element's atoms, and its marks are the means around their 10% and 90% points. Its count includes its share of the bonds, so a formally empty shell has one too.", "Energies are from the valence-band top, and states are counted down to −17 eV. A shell may have gaps between its marks, so its centre is a mean and needn't be a level. Weight in a distant band can pull a mark far out, and the centre too.", "The shares of the highest filled and the lowest empty state are means over any states that are degenerate with them. Those within 0.3 eV can differ, since a flatter band nearby can outweigh that state.", "The rest of the states lies in shells that aren't named, such as most elements' outer s, or in no orbital, as between the atoms. Most metals' empty p shells aren't projected on, so their neighbours' counts and shares take in part of that weight.", "The empty d shell of Cs isn't projected on, so the other atoms' shares take in part of that weight.", "These states are calculated without spin–orbit coupling, which would split Cs 5p and Hf 5d.", "The remaining notes are on the crystal's structure and ground state.", "The gap in r²SCAN is typically 20 to 30% too narrow, by our tests."], "values": {"filled_shells": {"Cs 5p": {"electrons_per_atom": 6.0, "centre_eV": -7.72, "lower_mark_eV": -8.3, "upper_mark_eV": -7.3}, "Hf 5d": {"electrons_per_atom": 2.6, "centre_eV": null, "lower_mark_eV": null, "upper_mark_eV": -1.5}, "S 3p": {"electrons_per_atom": 4.9, "centre_eV": -1.87, "lower_mark_eV": -3.4, "upper_mark_eV": -0.5}}, "shares_within_0.3_eV_of_the_valence_band_top_percent": {"S 3p": 95, "Hf 5d": 2, "the rest": 3}, "shares_within_0.3_eV_of_the_conduction_band_bottom_percent": {"Hf 5d": 83, "S 3p": 7, "the rest": 10}, "shares_of_the_highest_filled_state_percent": {"S 3p": 99, "the rest": 1}, "shares_of_the_lowest_empty_state_percent": {"Hf 5d": 94, "the rest": 6}}, "structure": {"cell": {"a": 3.809, "b": 15.281, "c": 10.012}, "sites": [["Cs", "4c", 0, 0.2626, 0.25], ["Li", "4c", 0, 0.5424, 0.25], ["Hf", "4a", 0, 0, 0], ["S", "4c", 0, 0.9558, 0.25], ["S", "8f", 0, 0.3899, 0.542]], "relaxed_in": "r²SCAN", "starting_structure": "a calculated one, made by putting other elements into a structure from the Materials Project or the Crystallography Open Database and relaxing it with the learned potential PET-OMat"}, "ground_state": {"method": "r²SCAN", "program": "our DFT code", "energy_above_hull_meV_per_atom": 14, "magnetic_order": "none"}, "notes_on_the_results": {"notes": ["Part of Hf 5d lies far down, among the s bands, which pull its lower mark down to −11.0 eV, and can pull its centre too, which comes out at −3.38 eV, so neither is given as a value.", "The highest energy at which Cs 5p holds most of the states is −7.15 eV, and the next band begins 2.75 eV above that."]}, "run_times": {"this_property": ["Our DFT code, r²SCAN single point with density of states (12 atoms, 147 k-points, 1,350-point k-mesh for the density of states): 34 s on 16 vCPUs (Intel Xeon)."]}}